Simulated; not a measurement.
{"formula": "C16H17N5O2", "space_group": "Cc", "property": "refractive index and optical absorption", "method": {"name": "r²SCAN+rVV10 by independent particles, moved to HSE06's gap, without excitons, local fields, phonons or spin–orbit coupling", "program": "dft", "known_error": "In our tests on three crystals of molecules or rare-gas atoms the refractive index was 6 to 9% too high, partly because their relaxed cells are denser than the measured ones."}, "notes": ["Local fields, which are strong in a molecule or a molecular ion, would lower the index most along its bonds, and can halve the birefringence, though they hardly changed a carbonate's.", "The onsets rest on HSE06's gap, which is too narrow in such crystals, and leave out excitons, which lower a real edge and so take back much of that error, or reverse it. In our two tests, that gap lay 0.3 and 0.4 eV above the measured edge of absorption.", "Coordinates of k are in the reciprocal axes of the conventional cell.", "The remaining notes are on the crystal's structure and ground state.", "In a crystal of molecules, the gap in r²SCAN+rVV10 was typically 35 to 45% narrower than by G₀W₀ in our tests."], "values": {"refractive_index_at_long_wavelengths": 1.81, "electronic_permittivity": 3.26, "refractive_index_at_589_nm": 1.88, "refractive_index_at_589_nm_by_polarisation": {"at 37° from c": 1.77, "along b": 1.79, "at 43° from a": 2.06}, "birefringence_at_long_wavelengths": 0.229, "birefringence_at_589_nm": 0.287, "abbe_number": 13, "onset_of_direct_absorption_at_1_per_μm_eV": 3.71, "onset_above_band_gap_eV": 0.04, "onset_of_direct_absorption_at_10_per_μm_eV": 3.73, "direct_absorption_at_589_nm_per_μm": 0, "efficiency_of_an_ideal_solar_cell_0.5_μm_thick_by_direct_absorption_percent": 0.5}, "structure": {"cell": {"a": 18.307, "b": 4.709, "c": 16.681, "beta": 95.64}, "sites": [["C", "4a", 0, -0.0298, 0], ["C", "4a", 0.0124, 0.4041, 0.8328], ["C", "4a", 0.0523, 0.3833, 0.2877], ["C", "4a", 0.0649, 0.0268, 0.0556], ["C", "4a", 0.0812, 0.123, 0.6276], ["C", "4a", 0.1473, -0.0181, 0.1639], ["C", "4a", 0.1704, 0.1956, 0.1137], ["C", "4a", 0.2143, 0.0401, 0.3958], ["C", "4a", 0.2388, 0.3533, 0.1306], ["C", "4a", 0.2464, 0.1678, 0.4726], ["C", "4a", 0.3138, 0.097, 0.5173], ["C", "4a", 0.3207, 0.2741, 0.5825], ["C", "4a", 0.3639, 0.4134, 0.8746], ["C", "4a", 0.382, 0.2895, 0.647], ["C", "4a", 0.4289, 0.403, 0.3697], ["C", "4a", 0.4434, 0.2221, 0.3089], ["H", "4a", 0.055, 0.1778, 0.3182], ["H", "4a", 0.0477, 0.2901, 0.6484], ["H", "4a", 0.0246, 0.6515, 0.7278], ["H", "4a", 0.1086, 0.4508, 0.2817], ["H", "4a", 0.1227, 0.3564, 1.0024], ["H", "4a", 0.1582, 0.1132, 0.3817], ["H", "4a", 0.177, 0.084, 0.7199], ["H", "4a", 0.2139, 0.1914, 0.9003], ["H", "4a", 0.2464, 0.0982, 0.3462], ["H", "4a", 0.3248, 0.5423, 0.3225], ["H", "4a", 0.3534, 0.0608, 0.004], ["H", "4a", 0.3787, 0.1889, 0.8747], ["H", "4a", 0.3638, 0.2512, 0.7063], ["H", "4a", 0.338, 0.4538, 0.9296], ["H", "4a", 0.4221, 0.1282, 0.634], ["H", "4a", 0.4077, 0.1858, 0.2547], ["H", "4a", 0.4086, 0.4972, 0.6484], ["O", "4a", 0.2791, 0.3085, 0.1922], ["O", "4a", 0.4554, 0.2915, 0.0163], ["N", "4a", 0.0398, 0.3094, 0.9041], ["N", "4a", 0.1195, 0.2188, 0.0489], ["N", "4a", 0.2129, 0.3762, 0.5074], ["N", "4a", 0.2584, 0.4425, 0.5754], ["N", "4a", 0.4886, 0.3794, 0.4271]], "relaxed_in": "r²SCAN+rVV10", "starting_structure": "a measured one from the Crystallography Open Database"}, "ground_state": {"method": "r²SCAN+rVV10", "program": "dft", "energy_above_hull_meV_per_atom": 209, "magnetic_order": "none"}, "notes_on_the_results": {"notes": ["Every transition is moved up by 0.72 eV, which makes the least direct gap 3.71 eV, as in HSE06. The band gap in HSE06 is 3.68 eV, and without phonons nothing is absorbed between the two.", "The transition across r²SCAN+rVV10's least direct gap, at the zone-boundary point k = (1, 0, 0), is weak: its Kane energy 2|p|²/m is 0.95 eV, as a mean over polarisations. The first transition at that point whose mean Kane energy is 1 eV or more lies 0.06 eV higher. But absorption is strong just above that gap, so the transition across the least direct gap doesn't describe the edge.", "The polarisations' onsets lie close together: their spread, from where one reaches 1 per μm to where all do, is 0.06 eV.", "Up to 11 eV, the mean ε₂, smoothed by 0.1 eV, has 6 peaks, of which the lowest in energy and the most prominent are 4.9 at 3.8 eV, 2.6 at 4.8 eV, 1.9 at 5.5 eV and 2.1 at 6.6 eV.", "The remaining notes are on the crystal's structure and ground state.", "Its volume ends 8% smaller and its cell's c ends 8% shorter than in the measured structure from which it began. The calculation leaves out thermal and zero-point expansion."]}, "run_times": {"this_property": ["HSE06 single point with band energies (80 atoms, 15 k-points, bands at 5 k-points): 28 s on 32 vCPUs (AMD EPYC).", "r²SCAN+rVV10 single point with independent-particle optics (80 atoms, 24 k-points, 299 bands, k·p interpolation between the k-points): 42 s on 16 vCPUs (AMD EPYC).", "r²SCAN+rVV10 single point with independent-particle optics (80 atoms, 24 k-points, 1 k-point for the optics, 109 empty bands): 35 s on 16 vCPUs (AMD EPYC).", "Together these used 35 vCPU-minutes."]}}